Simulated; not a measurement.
{"formula": "ErNi4Cd", "space_group": "F-43m", "property": "electric field gradients and quadrupole couplings", "method": {"name": "r²SCAN", "program": "our DFT code", "known_error": "In our tests on 74 crystals, 83 quadrupole couplings of various elements lay typically 10% from the measured ones, and within 25% four times in five, though small ones can be far off."}, "notes": ["The gradients are for atoms at rest. Vzz is the tensor's principal value of largest size. A coupling is the size of eQVzz/h, for the isotope's tabulated quadrupole moment Q (Stone, IAEA, INDC(NDS)-0833, 2021).", "The gradient at Ni is less sure than the known error says. In our repeats of gradients over 0.3 × 10²¹ V/m² that passed our other checks, our DFT code's and VASP's sizes differed by over a quarter at 17 of 48 sites of Ni and 12 of 44 of Ir, against 4% of all others.", "In our tests on five metals of lanthanides with 4f in the core, each relaxed in both codes, our DFT code's and VASP's gradients at atoms other than the lanthanide and Pt differed by up to a quarter, and small ones and their asymmetries by more.", "Any hyperfine field from the 4f moments of Er is left out.", "The remaining notes are on the crystal's structure and ground state.", "Er is calculated as trivalent, with its 4f electrons held in the core, so their moment and levels are left out. Its PAW file is pslibrary's, regenerated with an added f projector that was set by agreement with VASP."], "caution": "The crystal's structure or ground state is in some doubt; see the notes after the results.", "structure": {"cell": {"a": 6.927}, "sites": [["Er", "4a", 0, 0, 0], ["Ni", "16e", 0.624, 0.624, 0.624], ["Cd", "4c", 0.25, 0.25, 0.25]], "relaxed_in": "r²SCAN", "starting_structure": "a calculated one from the Materials Project"}, "values": {"sites": {"Er": {"Vzz_1e21_V_per_m2": 0.0}, "Ni": {"Vzz_1e21_V_per_m2": -1.73, "asymmetry": 0.0, "Vzz_axis": "along ⟨111⟩", "isotope": "61Ni", "quadrupole_coupling_size_MHz": 6.79, "highest_NQR_line_MHz": 3.4}, "Cd": {"Vzz_1e21_V_per_m2": 0.0}}}, "ground_state": {"method": "r²SCAN", "program": "our DFT code", "energy_above_hull_meV_per_atom": 0, "magnetic_order_without_4f_moments": "none", "kind_of_order_is_decided_in_this_method": false}, "notes_on_the_results": {"notes": ["Among the atoms of Ni, Vzz lies along 4 different directions.", "By Löwdin's projections, Ni's d orbitals hold 8.90 electrons, and dxy + dx²−y² − (dxz + dyz)/2 − dz² is +0.13, with z along the axis of Vzz. These counts move charge from anions to cations, so they compare only between sites with like neighbours, and to about 0.03 electron. A positive imbalance makes Vzz more positive, but uneven p orbitals, which aren't counted, often outweigh it.", "The remaining notes are on the crystal's structure and ground state.", "A rougher run with a net moment of 1 μB held in the primitive cell lay 6.0 meV per atom lower, so a state with moments probably lies lower."]}, "run_times": {"this_property": ["Our DFT code, r²SCAN single point with electric field gradients, 2 runs (6 atoms): 17 s (13×13×13 k-mesh) and 32 s (17×17×17 k-mesh) on 4 vCPUs (AMD EPYC).", "Our DFT code, r²SCAN single point (6 atoms, 10×10×10 k-mesh, spin-polarised): 3.3 min on 4 vCPUs (AMD EPYC).", "Together these used 16 vCPU-minutes."]}}